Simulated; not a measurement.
{"formula": "Ba2ZrO4", "space_group": "Pbam", "property": "spin–orbit splittings at the band edges", "method": {"name": "r²SCAN with spin–orbit coupling", "program": "dft", "known_error": "In our tests on 11 semiconductors with no atom heavier than tellurium, r²SCAN's split-off energies were typically 5% under the measured ones (in Carrier and Wei, arXiv:cond-mat/0403409), while its gaps are usually too narrow, and its spin splittings have had only one test against measurement (Sakano et al., arXiv:1205.3005)."}, "notes": ["The bands, and so the gap, were made self-consistent with spin–orbit coupling, with no atom moved.", "The crystal has an inversion, which with time reversal keeps every level twofold, so no band's spins are split.", "Coordinates of k are in the reciprocal axes of the conventional cell.", "The remaining notes are on the crystal's structure and ground state.", "The gap in r²SCAN is typically 20 to 30% too narrow, by our tests."], "structure": {"cell": {"a": 6.436, "b": 10.703, "c": 3.453}, "sites": [["Ba", "4g", 0.0628, 0.3228, 0], ["Zr", "2b", 0, 0, 0.5], ["O", "4g", 0.1985, 0.0474, 0], ["O", "4h", 0.1279, 0.8227, 0.5]], "relaxed_in": "r²SCAN", "starting_structure": "a guess, made by putting other elements into a known structure and scaling its cell"}, "values": {"r²SCAN_gap_without_the_coupling_eV": 3.5, "r²SCAN_gap_with_the_coupling_eV": 3.5, "valence_top_at": "near k = (0.25, 0, 0.5)", "conduction_bottom_at": "Γ", "valence_spin_splitting_meV": 0, "valence_spin_splitting_coefficient_α_eV_Å": 0, "conduction_spin_splitting_meV": 0, "conduction_spin_splitting_coefficient_α_eV_Å": 0}, "ground_state": {"method": "r²SCAN", "program": "dft", "energy_above_hull_meV_per_atom": 120, "magnetic_order": "none"}, "notes_on_the_results": {"notes": ["Without the coupling, neither edge is a threefold level that lies clear of the other bands, so no split-off energy is given.", "The remaining notes are on the crystal's structure and ground state.", "The crystal lies 120 meV per atom above another structure of this formula, a measured one (COD 1534861) in space group I4/mmm."]}, "run_times": {"this_property": ["r²SCAN+SOC single point with band energies (14 atoms, 48 k-points, with a search for the band edges over many further k-points): 15 s on 16 vCPUs (AMD EPYC)."]}}